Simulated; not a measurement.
{"formula": "Zn2ScSbO6", "space_group": "R3", "property": "dielectric response", "method": {"name": "r²SCAN perturbation theory, at 0 K", "program": "dft", "known_error": "In our tests against measurements, in r²SCAN, electronic permittivities under 5, in transition metals' compounds, were typically 10% off (4 crystals), and static ones under 20 were 4% off (85, mostly measured at room temperature)."}, "notes": ["The indices and the reflectance, at normal incidence, hold well below the gap and above the vibrations, and the polarisability is by Clausius and Mossotti's relation. A single permittivity is a mean over directions, and the single index and the reflectance follow from the mean electronic permittivity. The principal indices are listed lowest first, and the birefringence is their spread.", "Tensors have x along a and y in the plane of a and b, and a Born tensor is that of the atom at its site's listed position, with a row for each direction of the field. An element's sites are numbered in the structure's order.", "The listed frequencies are harmonic, at Γ and transverse, with each degenerate set given once. Stability away from Γ wasn't calculated.", "The static permittivity is for a cell that keeps its shape, so it leaves out any part from a piezoelectric strain.", "The values leave out spin–orbit coupling.", "The remaining notes are on the crystal's structure and ground state.", "The gap in r²SCAN is typically 20 to 30% too narrow, by our tests."], "caution": "Some of these results are doubtful; see the notes after them.", "structure": {"cell": {"a": 5.23, "c": 14.038}, "sites": [["Zn", "3a", 0, 0, 0], ["Zn", "3a", 0, 0, 0.4947], ["Sc", "3a", 0, 0, 0.2173], ["Sb", "3a", 0, 0, 0.7124], ["O", "9b", 0.0327, 0.3396, 0.7845], ["O", "9b", 0.0414, 0.6777, 0.2891]], "relaxed_in": "r²SCAN", "starting_structure": "a calculated one, made by putting other elements into a structure from the Materials Project or the Crystallography Open Database and relaxing it with the learned potential PET-OMat"}, "values": {"static_permittivity": 18.5, "electronic_permittivity": 4.22, "ionic_permittivity": 14.3, "refractive_index": 2.06, "principal_refractive_indices": [2.033, 2.066, 2.066], "birefringence": 0.032, "reflectance_below_the_gap": 0.119, "electronic_polarisability_Å3_per_formula_unit": 13.7, "static_permittivity_tensor": [[14.7, 0, 0], [0, 14.7, 0], [0, 0, 26.3]], "electronic_permittivity_tensor": [[4.27, 0, 0], [0, 4.27, 0], [0, 0, 4.13]], "born_charges_e": [{"site": "Zn1", "mean": 2.27, "tensor": [[2.39, 0.01, 0], [-0.01, 2.39, 0], [0, 0, 2.04]]}, {"site": "Zn2", "mean": 2.33, "tensor": [[2.35, 0.06, 0], [-0.06, 2.35, 0], [0, 0, 2.31]]}, {"site": "Sc", "mean": 4.13, "tensor": [[4.13, -0.34, 0], [0.34, 4.13, 0], [0, 0, 4.14]]}, {"site": "Sb", "mean": 4.91, "tensor": [[4.91, 0.2, 0], [-0.2, 4.91, 0], [0, 0, 4.93]]}, {"site": "O1", "mean": -2.27, "tensor": [[-2.05, 0.02, 0.21], [-0.04, -2.52, -0.62], [0.28, -0.63, -2.23]]}, {"site": "O2", "mean": -2.29, "tensor": [[-2.45, 0.25, -0.44], [0.27, -2.17, 0.5], [-0.41, 0.63, -2.24]]}], "infrared_active_frequencies_cm-1": [102, 120, 150, 200, 241, 260, 267, 319, 337, 397, 412, 456, 491, 512, 556, 605, 639, 720], "permittivity_that_each_adds": [0.1, 4.08, 1.17, 0.48, 1.32, 2.58, 0.34, 0.35, 0.05, 0.02, 2.53, 0.01, 0.37, 0.24, 0.09, 0.29, 0.27, 0.0], "other_optical_frequencies_cm-1": [], "highest_polar_longitudinal_frequency_cm-1": 732}, "ground_state": {"method": "r²SCAN", "program": "dft", "energy_above_hull_meV_per_atom": 8, "magnetic_order": "none"}, "notes_on_the_results": {"notes": ["The k-mesh may be coarse for the vibrations. It wasn't refined further, since a small error in their forces would change the static permittivity by under 4%.", "Of the 14.3 that the ions add to the mean permittivity, 4.08 comes from the vibration at 120 cm⁻¹ (kinetic energy 65% Zn and 22% O), 2.58 from that at 260 cm⁻¹ (50% O and 39% Sc) and 2.53 from that at 412 cm⁻¹ (80% O and 10% Sb). The lowest vibration that adds 0.1 or more is at 102 cm⁻¹ (89% Zn), and adds 0.10. The polar vibrations' mean frequency, weighted by what each adds and taken over inverse squares, is 179 cm⁻¹.", "The lowest optical vibration's kinetic energy is 89% Zn, and the highest one's 100% O."]}, "run_times": {"this_property": ["r²SCAN DFPT Γ-point phonons, permittivity and Born charges with their ground state (10 atoms, 98 k-points, further k-points of its own for the field's response): 25 s on 16 vCPUs (AMD EPYC)."]}}